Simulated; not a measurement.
{"property": "core-level binding energies and their shifts (XPS)", "surface": "bare 4H-SiC(11-20)", "species": "AcOH (acetic acid), after a reaction on the surface. It is split into C2H3O2 (bonded to the surface's C and Si) and H (bonded to the surface's C). Within the adsorbate 1 O–H bond opened.", "structure_from": "r²SCAN+rVV10 in our DFT code relaxed it, after a search with a learned potential. That search was for the whole adsorbate and met this product on the way, so other products may lie lower, and the barrier to it wasn't calculated. In that functional it lies at -5.38 eV from the clean slab and the free adsorbate.", "series": ["Core levels of the products of the adsorption of AcOH on the bare nonpolar faces of hexagonal semiconductors, changing the compound"], "slab": "The slab was cut from the bulk crystal, with 7 atomic layers and a bare, relaxed back. The lowest 3 are held. The best arrangements from annealing with the learned potential PET-MAD-S were at most 0.01 eV lower in DFT. Here its cell has 56 Si, 58 C, 2 O and 4 H in all, on 1.07 nm², which makes 0.93 of the added species per nm².", "definition": "A binding energy is the energy that takes one electron out of that atom's core shell, with the other electrons relaxed and the nuclei held, as in the main line of an X-ray photoelectron spectrum (XPS). It counts from the clean face's vacuum level, with the substrate's own lines held where they are on the clean face, as spectra are aligned in practice. A measured spectrum counts from the sample's Fermi level, and so lies several eV lower, so it's the distances between the lines here, the substrate's included, that compare with one. A shift is this line less the other, so that a positive one is a higher binding energy. Its initial-state part is the change in the depth of the shell's Kohn–Sham level without a hole, and its final-state part is the rest, which is negative where the hole is better screened. Satellites, multiplets and vibrations are left out.", "method": "Plane-wave PAW DFT in VASP 6.6.1, in r²SCAN, HSE06 and PBEsol, all on that one structure, with a cutoff of 450 eV, real-space projectors, Gaussian smearing of 0.05 eV, a shifted 2×2 mesh, and the Coulomb kernel cut off across the vacuum. The PAW files are Si_GW, C, O and H. Each energy is the difference of two self-consistent total energies, with and without the hole (ΔSCF). The hole is spherical and has no spin, and the rest of the core is frozen. The runs have no spin. The electron leaves the slab. Our own classical correction turns the thin slab, with a hole in every cell, into a thick solid with one hole. It treats the hole as a charge in a layered dielectric (after Komsa and Pasquarello, Phys. Rev. Lett. 110, 095505, 2013), whose permittivity is the slab's own answer to a field in r²SCAN. With a hole the bands' fillings are held, with few or no empty bands, so VASP's warnings of too few bands and of their order are expected. The energy is minimised until a step gains under 3 meV, or for at most 16 steps (twice, if those still gain over 30), in PBEsol from the ground state's orbitals, and then in each other functional from the last one's. That aims at the state which grows out of the ground state, though where the hole pulls an empty level down, electrons can drift into it. HSE06 took one point of that mesh, plus r²SCAN's change from there to the whole mesh. Charges are Bader's, from critic2, and count the hole's own. They're only a rough guide to a shift, since a hole makes its atom's basin swell, and the border between two atoms of one element moves easily. So a species' gain of Bader electrons overstates what the hole draws from the slab, most of all where its atom is bonded to the surface. A bond here is a distance within about 0.4 Å of the sum of two covalent radii.", "scale": "The calculation gives only differences, so each functional is made to match one measured line of each element, which no shift depends on: O 1s at 539.9 eV in H2O gas (as given by Ozaki et al., 2016); C 1s at 290.84 eV in CH4 gas (as given by Wang and Chong, 2025); Si 2p3/2 at 107.1 eV in SiH4 gas (our estimate from the 107.3 eV that Ozaki et al., 2016 give for Si 2p, which we take for the doublet's centre).", "known_errors": "Our lab check was on bare and ended faces of Si, Ge, diamond and SiC, small organic molecules on Si and Ge, and bare III–V faces. r²SCAN missed 31 measured shifts between two lines of one element in one sample by 0.12 eV on average, or 25% of their mean size (HSE06 by 0.12 eV and PBEsol by 0.14 eV), and by 0.6 at most, and had the right sign in 24 of the 25 of 0.2 eV or more. It missed 6 distances between lines of unlike elements by 0.17 eV on average, or 0.06% (HSE06 by 0.16 eV and PBEsol by 0.24 eV), and by 0.3 at most. In a change of those from one species or surface to another it missed by 0.23 eV, or 25% of the changes' mean size. That met our own marks. On the molecules by which we chose the PAW files, r²SCAN's shifts differed on average from those of all-electron PySCF, whose whole core relaxes, by 0.03 eV for O (2%; 8 molecules; 0.05 eV in the final-state part alone), 0.05 eV for C (1%; 10 molecules; 0.03 eV in the final-state part alone) and 0.18 eV for Si (7%; 6 molecules; 0.11 eV in the final-state part alone). In tests on a few insulators and semiconductors, a line moved by 0.03 eV on average and 0.16 at most with the holes twice as far apart, at the same coverage (21 holes, in PBEsol); by 0.03 eV on average and 0.10 at most with a thicker slab (9 holes, in PBEsol); by 0.01 eV on average and 0.08 at most with a finer k-mesh (15 holes, in PBEsol); by 0.03 eV on average and 0.13 at most with a cutoff of 600 eV and exact projectors (9 holes, in r²SCAN). Between our thin slabs of one compound, the distance of the substrate's own lines from each other varies by up to about 0.4 eV (0.7 in SrTiO₃). No shift of a surface species from a free molecule was checked against measurements, and such a one also has the error of the face's vacuum level. The lines are for this coverage, and include the field of the species in the other cells. In three PBEsol tests outside metals, a quarter of the coverage moved a line by 0.14 to 0.37 eV, or 14 to 27% of the species' change to the vacuum level. A line also depends on its structure: bonds 0.02 Å shorter moved one molecule's Hf 4f by 0.22 eV.", "substrate": {"about": "Its own lines are of a hole on one atom near the clean slab's middle, which is only 5 Å under its outermost atoms, moved by their initial-state shifts to the mean of that element's atoms there.", "binding_energy_eV": {"Si 2p3/2": {"r²SCAN": 105.53, "HSE06": 105.56, "PBEsol": 105.57}, "C 1s": {"r²SCAN": 287.81, "HSE06": 287.9, "PBEsol": 288.1}}, "standard_deviation_of_those_atoms'_levels_in_r²SCAN_eV": {"Si": 0.1, "C": 0.08}, "electronic_permittivity_in_the_slab's_middle_in_r²SCAN": 7.4, "change_of_the_vacuum_level_from_the_clean_face's_in_r²SCAN_eV": -0.21}, "lines": [{"line": "O 1s", "atom": "O1", "which_is": "O in C2H3O2, bonded to C, and to Si of the surface", "atoms_like_it_with_itself": 2, "bond_lengths_ang": {"C": [1.43], "surface Si": [1.68]}, "height_over_the_clean_face's_outermost_heavy_atom_ang": 1.1, "binding_energy_eV": {"r²SCAN": 536.59, "HSE06": 536.54, "PBEsol": 536.71}, "shifts": [{"from": "free AcOH's O bonded to C", "eV": {"HSE06": -1.66, "PBEsol": -1.55}, "initial-state_part_in_r²SCAN_eV": 0.77, "final-state_part_in_r²SCAN_eV": -2.36}], "in_r²SCAN": {"bader_charge_without_and_with_the_hole_e": [-1.37, -0.8], "species'_gain_of_bader_electrons_with_the_hole": 0.36, "range_of_the_like_atoms'_initial-state_shifts_from_this_one_eV": [0.0, 0.06], "correction_for_the_hole's_images_already_included_eV": 3.0}}, {"line": "C 1s", "atom": "C2", "which_is": "C in C2H3O2, bonded to 2 O and C, and to C of the surface", "atoms_like_it_with_itself": 1, "bond_lengths_ang": {"O": [1.43, 1.43], "C": [1.51], "surface C": [1.6]}, "height_over_the_clean_face's_outermost_heavy_atom_ang": 1.2, "binding_energy_eV": {"r²SCAN": 293.41, "HSE06": 293.53, "PBEsol": 293.41}, "shifts": [{"from": "the substrate's own line", "eV": {"r²SCAN": 5.6, "HSE06": 5.63, "PBEsol": 5.31}, "initial-state_part_in_r²SCAN_eV": 4.56, "final-state_part_in_r²SCAN_eV": 1.04}, {"from": "free AcOH's C bonded to 2 O and C", "eV": {"r²SCAN": -1.85, "HSE06": -1.95, "PBEsol": -1.75}, "initial-state_part_in_r²SCAN_eV": 0.99, "final-state_part_in_r²SCAN_eV": -2.84}], "in_r²SCAN": {"bader_charge_without_and_with_the_hole_e": [1.07, 0.03], "species'_gain_of_bader_electrons_with_the_hole": 0.69, "correction_for_the_hole's_images_already_included_eV": 3.06}}, {"line": "C 1s", "atom": "C3", "which_is": "C in C2H3O2, bonded to 3 H and C", "atoms_like_it_with_itself": 1, "bond_lengths_ang": {"H": [1.09, 1.09, 1.09], "C": [1.51]}, "height_over_the_clean_face's_outermost_heavy_atom_ang": 2.6, "binding_energy_eV": {"r²SCAN": 289.77, "HSE06": 289.78, "PBEsol": 289.79}, "shifts": [{"from": "the substrate's own line", "eV": {"r²SCAN": 1.97, "HSE06": 1.88, "PBEsol": 1.68}, "initial-state_part_in_r²SCAN_eV": 0.2, "final-state_part_in_r²SCAN_eV": 1.77}, {"from": "free AcOH's C bonded to 3 H and C", "eV": {"r²SCAN": -1.8, "HSE06": -1.83, "PBEsol": -1.77}, "initial-state_part_in_r²SCAN_eV": -0.03, "final-state_part_in_r²SCAN_eV": -1.77}], "in_r²SCAN": {"bader_charge_without_and_with_the_hole_e": [0.05, -1.1], "species'_gain_of_bader_electrons_with_the_hole": 0.29, "correction_for_the_hole's_images_already_included_eV": 3.38}}, {"line": "Si 2p3/2", "atom": "Si4", "which_is": "surface Si bonded to 3 C, and to O of the species", "atoms_like_it_with_itself": 2, "bond_lengths_ang": {"C": [1.82, 1.83, 1.92], "species O": [1.68]}, "height_over_the_clean_face's_outermost_heavy_atom_ang": 0.0, "binding_energy_eV": {"r²SCAN": 105.56, "HSE06": 105.58, "PBEsol": 105.56}, "shifts": [{"from": "the substrate's own line", "eV": {"r²SCAN": 0.03, "HSE06": 0.01, "PBEsol": -0.01}, "initial-state_part_in_r²SCAN_eV": -0.3, "final-state_part_in_r²SCAN_eV": 0.33}], "in_r²SCAN": {"bader_charge_without_and_with_the_hole_e": [2.9, 2.22], "range_of_the_like_atoms'_initial-state_shifts_from_this_one_eV": [0.0, 0.28], "correction_for_the_hole's_images_already_included_eV": 2.82}}, {"line": "C 1s", "atom": "C5", "which_is": "surface C bonded to 3 Si, and to C of the species", "atoms_like_it_with_itself": 1, "bond_lengths_ang": {"Si": [1.85, 1.88, 1.98], "species C": [1.6]}, "height_over_the_clean_face's_outermost_heavy_atom_ang": 0.0, "binding_energy_eV": {"r²SCAN": 289.04, "HSE06": 289.17, "PBEsol": 289.26}, "shifts": [{"from": "the substrate's own line", "eV": {"r²SCAN": 1.24, "HSE06": 1.28, "PBEsol": 1.16}, "initial-state_part_in_r²SCAN_eV": 1.22, "final-state_part_in_r²SCAN_eV": 0.02}], "in_r²SCAN": {"bader_charge_without_and_with_the_hole_e": [-2.05, -1.98], "correction_for_the_hole's_images_already_included_eV": 2.83}}, {"line": "C 1s", "atom": "C6", "which_is": "surface C bonded to H and 3 Si", "atoms_like_it_with_itself": 1, "bond_lengths_ang": {"H": [1.09], "Si": [1.8, 1.88, 1.89]}, "height_over_the_clean_face's_outermost_heavy_atom_ang": -0.1, "binding_energy_eV": {"r²SCAN": 288.17, "HSE06": 288.24, "PBEsol": 288.38}, "shifts": [{"from": "the substrate's own line", "eV": {"r²SCAN": 0.36, "HSE06": 0.34, "PBEsol": 0.28}, "initial-state_part_in_r²SCAN_eV": -0.05, "final-state_part_in_r²SCAN_eV": 0.41}], "in_r²SCAN": {"bader_charge_without_and_with_the_hole_e": [-2.16, -2.07], "correction_for_the_hole's_images_already_included_eV": 2.81}}], "agreement_of_the_functionals": {"shifts_whose_sign_they_agree_on": 7, "shifts_whose_sign_they_disagree_on": 0, "other_shifts_within_0.1_eV_of_zero_in_one_or_more": 1, "their_mean_span": "0.15 eV, or 8% of the shifts' mean size"}, "clean_face's_top_atoms'_binding_energies_in_r²SCAN_eV": ["C bonded to 3 Si, 0.0 Å deep: 287.25", "Si bonded to 3 C, 0.3 Å deep: 105.29", "Si bonded to 4 C, 1.5 Å deep: 105.42", "C bonded to 4 Si, 1.5 Å deep: 287.97"], "structure": {"about": "In Å, with z along the outward normal. The atoms with lines are numbered, and the rest of the species and the slab's nearest atoms follow.", "cell_ang": [[10.652, 0.0, 0.0], [0.0, 10.068, 0.0], [0.0, 0.0, 23.0]], "atoms": ["O1 0.00 0.00 0.00", "C2 0.13 1.43 0.05", "C3 -0.36 1.87 1.41", "Si4 -0.81 -0.92 -1.16", "C5 -0.73 2.13 -1.11", "C6 2.76 -0.36 -1.23", "O 1.51 1.79 -0.01", "H -0.22 2.95 1.52", "H 0.22 1.36 2.18", "H -1.42 1.62 1.53", "H 2.24 -0.76 -0.35", "Si 2.65 1.51 -1.19", "Si 4.38 -1.12 -1.41", "C -2.52 -0.30 -1.27", "C -0.75 -2.74 -1.11", "Si -0.59 3.96 -1.36", "Si -2.44 1.42 -1.39", "Si 1.83 -0.98 -2.75", "C 0.08 -0.34 -2.75", "Si 0.10 1.51 -2.80", "C 1.83 2.17 -2.75", "C 4.37 2.17 -1.13", "Si -1.65 -3.45 -2.58", "C 5.41 -0.33 -2.70", "C 2.75 -0.35 -4.26", "C 1.88 -2.85 -2.72", "C 4.52 -2.85 -1.13", "Si -3.47 -0.97 -2.67", "Si -0.83 -0.99 -4.25", "Si 0.78 -3.57 -1.41", "C 0.97 4.75 -1.23", "C -1.69 4.68 -2.65", "C -0.85 2.18 -4.26", "C -3.50 2.19 -2.68"]}, "run_times": ["the ground state of a slab in VASP, in PBEsol and then r²SCAN, with its answer to a field (120 atoms): 591 s on 16 vCPUs (AMD EPYC).", "the ground state of a slab in VASP, in PBEsol and then r²SCAN and then HSE06 (120 atoms): 889 s on 16 vCPUs (AMD EPYC).", "a core hole of a slab in VASP, in PBEsol and then r²SCAN, 6 runs (120 atoms): 224 to 364 s each on 16 vCPUs (AMD EPYC, Intel Xeon).", "a core hole of a slab in VASP, in PBEsol and then r²SCAN and then HSE06, 6 runs (120 atoms): 504 to 952 s each on 16 vCPUs (AMD EPYC, Intel Xeon)."]}